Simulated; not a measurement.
{"formula": "C11H12ClNO4", "space_group": "P-1", "property": "relaxed structure and formation energy", "method": {"name": "r²SCAN+rVV10", "program": "dft", "known_error": "On molecular and organic crystals with hydrogen in our tests, none with a Hubbard U, it put 14 formation energies 0.1 eV per atom below their measured enthalpies, and made volumes 5% too small, on average. Its competing phases and elements may have used any of our builds. Put on one zero, their energies agreed within 0.13 meV per atom in nine of ten, but about one magnetic run in fifty ended in another state."}, "notes": ["The hull is built from a list of measured and predicted phases of these elements, in the same method. Most of those were relaxed by a learned potential and then loosely by DFT, which in a few left the potential's cell as it was.", "The formation energy leaves out zero-point energy, which matters with so much hydrogen, and in our tests those of compounds rich in N–H bonds lay 0.06 to 0.19 eV per atom below their measured enthalpies.", "The cohesive energy is relative to free atoms, and not to free molecules.", "An organic compound can lie far above the hull and still keep, since its bonds change only over high barriers.", "The groups are judged by their atoms' distances, and leave out bonds to metals.", "A label such as C1 counts that element's sites, in the structure's order.", "The formation energy is relative to graphite, H₂ molecules, O₂ molecules, N₂ molecules and Cl₂ molecules.", "Our list of phases has no other structure of this formula, so none was compared.", "In a crystal of molecules, the gap in r²SCAN+rVV10 was typically 35 to 45% narrower than by G₀W₀ in our tests."], "structure": {"cell": {"a": 6.962, "b": 9.346, "c": 9.554, "alpha": 95.98, "beta": 110.75, "gamma": 107.89}, "sites": [["C", "2i", 0.0174, 0.2004, 0.2618], ["C", "2i", 0.092, 0.3172, 0.1906], ["C", "2i", 0.1058, 0.9637, 0.8233], ["C", "2i", 0.1753, 0.3872, 0.4988], ["C", "2i", 0.2042, 0.4682, 0.2728], ["C", "2i", 0.2136, 0.419, 0.6568], ["C", "2i", 0.251, 0.5079, 0.4313], ["C", "2i", 0.3239, 0.5724, 0.7429], ["C", "2i", 0.3452, 0.6054, 0.9023], ["C", "2i", 0.3661, 0.6614, 0.5225], ["C", "2i", 0.3999, 0.6923, 0.6742], ["H", "2i", 0.0107, 0.8463, 0.5406], ["H", "2i", 0.0108, 0.9874, 0.1591], ["H", "2i", 0.053, 0.2851, 0.0687], ["H", "2i", 0.1659, 0.3483, 0.8216], ["H", "2i", 0.1855, 0.0324, 0.7602], ["H", "2i", 0.2274, 0.9718, 0.9368], ["H", "2i", 0.2294, 0.9343, 0.4128], ["H", "2i", 0.2562, 0.5587, 0.2168], ["H", "2i", 0.3573, 0.0257, 0.5846], ["H", "2i", 0.4226, 0.7524, 0.4686], ["H", "2i", 0.4219, 0.775, 0.07], ["H", "2i", 0.4845, 0.8103, 0.7439], ["O", "2i", 0.1377, 0.3012, 0.7139], ["O", "2i", 0.2103, 0.9826, 0.4997], ["O", "2i", 0.2678, 0.5036, 0.9615], ["O", "2i", 0.4476, 0.7527, 0.9745], ["N", "2i", 0.0596, 0.2393, 0.4107], ["Cl", "2i", 0.3305, 0.87, 0.22]], "relaxed_in": "r²SCAN+rVV10", "before_relaxation": {"source": "a measured one from the Crystallography Open Database", "space_group": "P-1", "cell": {"a": 7.109, "b": 9.41, "c": 9.623, "alpha": 96.72, "beta": 110.18, "gamma": 107.94}, "sites": [["C", "2i", 0.0181, 0.1996, 0.2605], ["C", "2i", 0.0936, 0.3164, 0.1908], ["C", "2i", 0.1068, 0.9647, 0.8264], ["C", "2i", 0.1749, 0.3869, 0.4981], ["C", "2i", 0.2054, 0.4664, 0.2738], ["C", "2i", 0.2106, 0.4183, 0.655], ["C", "2i", 0.2508, 0.5061, 0.4322], ["C", "2i", 0.319, 0.5704, 0.742], ["C", "2i", 0.339, 0.6036, 0.9019], ["C", "2i", 0.3647, 0.6594, 0.5247], ["C", "2i", 0.3965, 0.6904, 0.6755], ["H", "2i", 0.001, 0.831, 0.554], ["H", "2i", 0.003, 0.994, 0.159], ["H", "2i", 0.064, 0.2853, 0.0829], ["H", "2i", 0.151, 0.338, 0.801], ["H", "2i", 0.178, 0.022, 0.772], ["H", "2i", 0.207, 0.972, 0.923], ["H", "2i", 0.224, 0.948, 0.43], ["H", "2i", 0.252, 0.547, 0.228], ["H", "2i", 0.332, 0.025, 0.574], ["H", "2i", 0.414, 0.739, 0.48], ["H", "2i", 0.42, 0.767, 0.061], ["H", "2i", 0.473, 0.7911, 0.7394], ["O", "2i", 0.1322, 0.298, 0.7081], ["O", "2i", 0.2131, 0.9856, 0.5064], ["O", "2i", 0.2656, 0.5029, 0.9603], ["O", "2i", 0.4368, 0.7517, 0.9727], ["N", "2i", 0.0597, 0.2385, 0.4086], ["Cl", "2i", 0.3267, 0.8691, 0.2218]]}}, "values": {"formation_energy_eV_per_atom": -0.428, "energy_above_hull_meV_per_atom": 160, "cohesive_energy_eV_per_atom": 4.92, "band_gap_eV": 2.49, "gap_is_direct": false, "least_direct_gap_eV": 2.51, "density_g_per_cm3": 1.59, "volume_Å3_per_atom": 9.26, "magnetic_order": "none", "covalent_groups_of_non_metals_per_formula_unit": {"C11H10NO3": 1, "H2O": 1}, "dimensions_of_bonding": 0, "is_polar": false, "nearest_neighbours_Å": {"H–O": 0.97, "H–N": 1.05, "C–H": 1.08, "C–O": 1.24, "C–N": 1.33, "C–C": 1.37, "H–Cl": 1.99}, "neighbours": {"C1 and C4": "1 N at 1.33 to 1.36 Å and 2 C at 1.41 to 1.48 Å", "C2, C5, C10 and C11": "1 H at 1.08 Å and 2 C at 1.37 to 1.41 Å (C–C–C 120 to 121°)", "C3": "3 H (2 at 1.09 and 1 at 1.10 Å) and 1 C at 1.48 Å", "C6": "1 O at 1.33 Å and 2 C at 1.40 and 1.42 Å", "C7 and C8": "3 C at 1.40 to 1.47 Å", "C9": "2 O at 1.24 and 1.32 Å (123° apart) and 1 C at 1.47 Å", "H1": "1 N at 1.05 Å, facing 1 O at 1.76 Å (N–H···O 161°)", "H2, H3, H5, H6, H8, H10 and H12": "1 C at 1.08 to 1.10 Å", "H4": "1 O at 1.00 Å, facing 1 O at 1.64 Å (O–H···O 149°)", "H7": "1 O at 0.97 Å, facing 1 Cl at 2.28 Å (O–H···Cl 168°)", "H9": "1 O at 0.98 Å, facing 1 Cl at 2.15 Å (O–H···Cl 176°)", "H11": "1 O at 1.00 Å, facing 1 Cl at 1.99 Å (O–H···Cl 160°)", "O1 and O4": "1 H at 1.00 Å and 1 C at 1.32 to 1.33 Å", "O2": "2 H at 0.97 and 0.98 Å (106° apart)", "O3": "1 C at 1.24 Å", "N": "1 H at 1.05 Å and 2 C at 1.33 and 1.36 Å (C–N–C 123°)", "Cl": "1 H at 1.99 Å"}, "lowest_mixture_of_other_formulas": [{"formula": "H2O", "space_group": "R-3", "share_of_atoms": 0.414, "formation_energy_eV_per_atom": -1.067, "structure_is_from": "the Materials Project"}, {"formula": "C", "share_of_atoms": 0.379}, {"formula": "NH4Cl", "space_group": "P-43m", "share_of_atoms": 0.207, "formation_energy_eV_per_atom": -0.706, "structure_is_from": "the Materials Project"}], "energy_above_that_mixture_meV_per_atom": 160}, "measured": ["Measured at 100 K: a = 7.109 Å, b = 9.410 Å, c = 9.623 Å, α = 96.72°, β = 110.18° and γ = 107.94° (Firley et al., Acta Crystallographica C, 2005; COD 2014637). The relaxed volume is 3.5% smaller. In the measured cell, the relaxed fractional coordinates put every atom but H within 0.07 Å of its measured place, and every H within 0.22 Å. A measured place of H is often rough, above all where it was found with X-rays, which hardly see H and put it too near the atom that it is bonded to."], "notes_on_the_results": {"notes": ["DFT reaches this structure both by itself and after a learned potential has taken the relaxation's first steps. No distortion of lower symmetry was looked for, except any that an order of spins or orbitals brings, so the crystal may be unstable against one.", "The strongest bonds, judged by their lengths, form separate C₁₁H₁₀O₃N and H₂O groups and single Cl atoms, and the shortest contact between those is H–O at 1.76 Å. Between atoms other than H it is O–N at 2.77 Å.", "No moments survive from a start with parallel spins.", "The band gap is indirect, from the zone-boundary point k = (0.5, 0, 0) to the zone-boundary point k = (0.5, −0.5, 0). The least direct gap lies at a point near k = (−0.33, 0.2, 0.05). Here k is in the reciprocal axes of the conventional cell."]}, "run_times": {"relaxation_and_ground_state": ["The learned potential PET-MAD, first guess at the structure, which DFT may not use (58 atoms): 53 s on 4 vCPUs (AMD EPYC).", "r²SCAN+rVV10 single point, 2 runs (58 atoms, 18 k-points, spin-polarised): 18 to 27 s each on 16 vCPUs (Intel Xeon).", "r²SCAN+rVV10 relaxation, 5 runs (58 atoms): from 21 s (18 k-points, 2 steps) to 55 s (90 k-points, 2 steps) on 16 vCPUs (Intel Xeon), summing to 2.8 min.", "r²SCAN+rVV10 single point with band energies, 2 runs (58 atoms, 18 k-points): 21 s (bands at 39 k-points) and 32 s (bands at 94 k-points) on 16 vCPUs (Intel Xeon).", "Together these used 75 vCPU-minutes."]}}